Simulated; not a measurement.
{"formula": "Ti10CrBi4Sb", "space_group": "I422", "property": "relaxed structure and formation energy", "method": {"name": "r²SCAN", "program": "dft", "known_error": "On magnetic metals in our tests, it missed measured formation enthalpies by 0.08 eV per atom and volumes by 2% on average. Its competing phases and elements may have used any of our builds. Put on one zero, their energies agreed within 0.13 meV per atom in nine of ten, but about one magnetic run in fifty ended in another state."}, "notes": ["A learned potential took the relaxation's first steps, and DFT finished it. No distortion of lower symmetry was looked for, except any that an order of spins or orbitals brings, so the crystal may be unstable against one.", "The values with spin–orbit coupling rest on a further run, with no atom moved and the spins started along c. All the others leave it out. In our tests on four compounds of Pb, formation energies lay 0.12 eV per atom below measured enthalpies on average without the coupling, and 0.03 below with it.", "The hull is built from a list of measured and predicted phases of these elements, in the same method. Most of those were relaxed by a learned potential and then loosely by DFT, which in a few left the potential's cell as it was.", "In our tests the cohesive energies of 22 transition metals missed by 0.4 eV per atom on average, and a compound carries its elements' errors in proportion.", "Without spin–orbit coupling, which lowers free atoms of Tl, Pb, Bi and Po, the cohesive energy is too high.", "The states at the Fermi level are averaged over about 0.1 eV.", "A label such as Ti1 counts that element's sites, in the structure's order.", "Our list of phases has no other structure of this formula, so none was compared.", "r²SCAN puts the magnetic metals Cr, Fe and Co too low in energy beside many of their compounds, so one that has been made can seem unstable, most of all where that element is among its competing phases. In our tests, the formation energies of CoSb, Co₂P, Zr₂Co, HfCo₂, FeGe, FeSi and Cr₃Si lay about 0.1 to 0.2 eV per atom above measured ones, but those of Pt's alloys with Cr or Fe (CrPt₃, FePt, FePt₃ and Fe₃Pt) lay about as far below.", "r²SCAN can give a metal moments that are too large, or that the real one lacks, and can choose the wrong order."], "structure": {"cell": {"a": 10.69, "c": 5.338}, "sites": [["Ti", "4c", 0, 0.5, 0], ["Ti", "16k", 0.0733, 0.2151, 0.7647], ["Cr", "2a", 0, 0, 0], ["Bi", "8j", 0.3358, 0.8358, 0.25], ["Sb", "2b", 0, 0, 0.5]], "relaxed_in": "r²SCAN", "before_relaxation": {"source": "a calculated one, made by putting other elements into a structure from the Materials Project or the Crystallography Open Database and relaxing it with the learned potential PET-OMat", "space_group": "I422", "cell": {"a": 10.703, "c": 5.359}, "sites": [["Ti", "4c", 0, 0.5, 0], ["Ti", "16k", 0.0718, 0.2107, 0.7687], ["Cr", "2a", 0, 0, 0], ["Bi", "8j", 0.3355, 0.8355, 0.25], ["Sb", "2b", 0, 0, 0.5]]}}, "values": {"formation_energy_eV_per_atom": -0.246, "energy_above_hull_meV_per_atom": 49, "cohesive_energy_eV_per_atom": 4.12, "band_gap_eV": 0.0, "states_at_fermi_level_per_eV_per_atom": 0.79, "unenhanced_sommerfeld_coefficient_mJ_per_K2_per_mol_of_atoms": 1.86, "density_g_per_cm3": 8.1, "volume_Å3_per_atom": 19.06, "magnetic_order": "antiferromagnetic", "kind_of_order_is_decided_in_this_method": true, "net_moment_μB_per_formula_unit": 0.0, "formation_energy_with_spin_orbit_eV_per_atom": -0.218, "band_gap_with_spin_orbit_eV": 0.0, "states_at_fermi_level_with_spin_orbit_per_eV_per_atom": 0.79, "dimensions_of_bonding": 3, "is_polar": false, "nearest_neighbours_Å": {"Cr–Sb": 2.67, "Ti–Ti": 2.67, "Ti–Cr": 2.73, "Ti–Bi": 2.82}, "neighbours": {"Ti1": "10 Ti (2 at 2.67, 4 at 3.39 and 4 at 3.45 Å) and 4 Bi at 2.82 Å", "Ti2": "1 Cr at 2.73 Å, 1 Sb at 2.81 Å, 4 Bi at 2.85 to 3.19 Å and 9 Ti at 2.96 to 3.55 Å", "Cr": "2 Sb at 2.67 Å and 8 Ti at 2.73 Å", "Bi": "10 Ti at 2.82 to 3.19 Å", "Sb": "2 Cr at 2.67 Å and 8 Ti at 2.81 Å"}, "shortest_distances_of_other_pairs_Å": {"Bi–Bi": 3.72}, "lowest_mixture_of_other_formulas": [{"formula": "Ti4CrBi2", "space_group": "I4/mcm", "share_of_atoms": 0.438, "formation_energy_eV_per_atom": -0.225, "structure_is_from": "the Materials Project"}, {"formula": "Ti2Bi", "space_group": "I4/mmm", "share_of_atoms": 0.375, "formation_energy_eV_per_atom": -0.248, "structure_is_from": "the Materials Project"}, {"formula": "Ti2Sb", "space_group": "Cmce", "share_of_atoms": 0.188, "formation_energy_eV_per_atom": -0.551, "structure_is_from": "our own calculations"}], "energy_above_that_mixture_meV_per_atom": 49}, "notes_on_the_results": {"notes": ["The formation energy is relative to ω-Ti (lower in r²SCAN than its usual form), antiferromagnetic bcc Cr, rhombohedral Bi and rhombohedral Sb."]}, "run_times": {"relaxation_and_ground_state": ["The learned potential PET-OMat, first guess at the structure, which DFT may not use (16 atoms): 9 s on 4 vCPUs (AMD EPYC).", "r²SCAN single point, 2 runs (16 atoms): 22 s (160 k-points, light settings) and 47 s (45 k-points, spin-polarised) on 4 vCPUs.", "r²SCAN single point, 8 runs (spin-polarised): from 17 s (16 atoms, 160 k-points, light settings) to 74 s (32 atoms, 160 k-points) on 16 vCPUs, summing to 5.3 min.", "r²SCAN relaxation, 2 runs (spin-polarised): 42 s (32 atoms, 72 k-points, 4 steps) and 49 s (16 atoms, 160 k-points, 5 steps) on 16 vCPUs.", "r²SCAN single point with band energies (32 atoms, 160 k-points, bands at 66 k-points, spin-polarised): 2.2 min on 16 vCPUs (AMD EPYC).", "r²SCAN single point with density of states (32 atoms, 32 k-points, 256-point k-mesh for the density of states, spin-polarised): 56 s on 16 vCPUs (AMD EPYC).", "r²SCAN+SOC single point with density of states (32 atoms, 32 k-points, 256-point k-mesh for the density of states): 2.9 min on 16 vCPUs (AMD EPYC).", "Together these used 3.5 vCPU-hours."]}}